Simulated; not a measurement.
{"material": "amorphous Ti₀.₆La₀.₄O₁.₈ on GaN", "family": "amorphous insulators on GaN and silicon carbide", "design": {"channel": "GaN", "host": "Ti", "guest": "La", "share": 0.4, "nitrogen": 0}, "what": "one periodic stack of amorphous Ti₀.₆La₀.₄O₁.₈ and GaN(0001), with two interfaces", "formula": "Ga120La14Ti21H18N120O72", "method": "Quenched from the melt with the learned potential PET-MAD, and partly relaxed in r²SCAN with the channel's inner planes held. The barriers use this stack's line-up, HSE06 edges for the channel, and dielectric-dependent PBE0 edges for the vibrating glass. The channel is two mirrored halves, whose backs are capped with hydrogen and face each other across a gap.", "check_against_measurements": {"summary": "Barriers for holes were compared with 18 photoemission values from three groups, mostly of simple oxides on GaN. A change of insulator within one group's values was 0.63 eV off, against 1.03 eV for predicting no change, but among the metal oxides alone it was hardly better than predicting no change. Barriers for electrons failed the same check (1.6 eV off, no better than no change), and oxynitrides, the interface's own dipole and the other properties are unchecked.", "properties": {"barrier for holes": {"bar": "missed, with an error in a change of 0.63 eV, where 0.5 was allowed and predicting no change gives 1.03", "least_change_taken_as_resolved": "0.65 eV"}}, "failed": {"barrier for electrons": "an error in a change of 1.63 eV, against a bar of 0.50 and 1.60 for predicting no change"}}, "known_limit": "Against 12 measured cases on GaN and SiC, ten of this method's conduction edges were within about 0.8 eV, as often high as low. MgO's was about 3 eV too low, and that of an oxide of Al and Ti 1.5 eV too high. So a change in the barrier for electrons between insulators was no better than predicting none.", "caveats": ["By our own rule, a cell is partly crystallised if its cations' strongest Bragg peak is over half a perfect crystal's. Glassy ones have 0.15 to 0.4 of it, and some lie between.", "The hybrid's gaps of these glasses can miss those of real films by about 2 eV either way. Silica's is 9.9 eV against a measured 8.9 (Afanas'ev and Stesmans, 2000), and MgO's barriers on GaN are 2.3 eV for holes and 0.1 for electrons, against a measured 1.2 and 2.8 (Supardan and colleagues, 2019)."], "against_photoemission": "This very pair wasn't compared. In the check's TiO₂ on GaN, the insulator's conduction edge over the channel's valence edge is 0.53 eV above one group's measured value, and the barrier for holes is 0.34 eV above one group's measured value. This design may miss by another amount.", "quench_ps": 13.8, "partly_crystallised": false, "strongest_bragg_peak_of_the_cations": 0.363, "barriers_ev": {"electrons": 1.154, "holes": 0.728}, "r2scan_gap_at_one_k_point_ev": 2.347, "largest_force_left_ev_angstrom": 0.078, "structure_from_learned_potential": {"lattice_angstrom": [[9.567, 5.524, 0.0], [-9.567, 5.524, 0.0], [0.0, 0.0, 44.827]], "sites_fractional": [["Ga", 0.0019, 0.5031, 0.6288], ["Ga", 0.1616, 0.8317, 0.6262], ["Ga", 0.9964, 0.9967, 0.6244], ["Ga", 0.1676, 0.33, 0.625], ["Ga", 0.332, 0.6621, 0.6251], ["Ga", 0.3281, 0.1621, 0.6275], ["Ga", 0.5003, 0.4994, 0.6242], ["Ga", 0.6653, 0.8308, 0.6259], ["Ga", 0.5034, 0.0031, 0.626], ["Ga", 0.6685, 0.333, 0.6242], ["Ga", 0.832, 0.6668, 0.6243], ["Ga", 0.8322, 0.1638, 0.6258], ["N", 0.1664, 0.6667, 0.6125], ["N", 0.3326, 0.9975, 0.6127], ["N", 0.1641, 0.1626, 0.611], ["N", 0.3323, 0.4966, 0.6102], ["N", 0.4985, 0.8328, 0.6127], ["N", 0.4974, 0.3286, 0.6126], ["N", 0.6657, 0.666, 0.6105], ["N", 0.8305, 0.9978, 0.611], ["N", 0.6683, 0.1667, 0.6107], ["N", 0.8359, 0.5008, 0.6116], ["N", 0.9981, 0.8322, 0.6106], ["N", 0.0003, 0.3346, 0.6136], ["Ga", 0.1661, 0.6664, 0.5685], ["Ga", 0.3332, 0.9997, 0.5686], ["Ga", 0.1666, 0.1661, 0.5678], ["Ga", 0.3331, 0.4995, 0.5673], ["Ga", 0.5, 0.8334, 0.5684], ["Ga", 0.4992, 0.3322, 0.5682], ["Ga", 0.6668, 0.667, 0.5674], ["Ga", 0.8329, 0.9997, 0.5677], ["Ga", 0.667, 0.1664, 0.5676], ["Ga", 0.8345, 0.5004, 0.568], ["Ga", 1.0, 0.8333, 0.5675], ["Ga", 0.0, 0.334, 0.5688], ["N", 0.0, 0.5, 0.5537], ["N", 0.1667, 0.8333, 0.5537], ["N", 0.0, 0.0, 0.5537], ["N", 0.1667, 0.3333, 0.5537], ["N", 0.3333, 0.6667, 0.5537], ["N", 0.3333, 0.1667, 0.5537], ["N", 0.5, 0.5, 0.5537], ["N", 0.6667, 0.8333, 0.5537], ["N", 0.5, 0.0, 0.5537], ["N", 0.6667, 0.3333, 0.5537], ["N", 0.8333, 0.6667, 0.5537], ["N", 0.8333, 0.1667, 0.5537], ["Ga", 0.0, 0.5, 0.51], ["Ga", 0.1667, 0.8333, 0.51], ["Ga", 0.0, 0.0, 0.51], ["Ga", 0.1667, 0.3333, 0.51], ["Ga", 0.3333, 0.6667, 0.51], ["Ga", 0.3333, 0.1667, 0.51], ["Ga", 0.5, 0.5, 0.51], ["Ga", 0.6667, 0.8333, 0.51], ["Ga", 0.5, 0.0, 0.51], ["Ga", 0.6667, 0.3333, 0.51], ["Ga", 0.8333, 0.6667, 0.51], ["Ga", 0.8333, 0.1667, 0.51], ["N", 0.1667, 0.6667, 0.4958], ["N", 0.3333, 1.0, 0.4958], ["N", 0.1667, 0.1667, 0.4958], ["N", 0.3333, 0.5, 0.4958], ["N", 0.5, 0.8333, 0.4958], ["N", 0.5, 0.3333, 0.4958], ["N", 0.6667, 0.6667, 0.4958], ["N", 0.8333, 1.0, 0.4958], ["N", 0.6667, 0.1667, 0.4958], ["N", 0.8333, 0.5, 0.4958], ["N", 0.0, 0.8333, 0.4958], ["N", 1.0, 0.3333, 0.4958], ["Ga", 0.1667, 0.6667, 0.4521], ["Ga", 0.3333, 1.0, 0.4521], ["Ga", 0.1667, 0.1667, 0.4521], ["Ga", 0.3333, 0.5, 0.4521], ["Ga", 0.5, 0.8333, 0.4521], ["Ga", 0.5, 0.3333, 0.4521], ["Ga", 0.6667, 0.6667, 0.4521], ["Ga", 0.8333, 1.0, 0.4521], ["Ga", 0.6667, 0.1667, 0.4521], ["Ga", 0.8333, 0.5, 0.4521], ["Ga", 0.0, 0.8333, 0.4521], ["Ga", 1.0, 0.3333, 0.4521], ["N", 0.0, 0.5, 0.4378], ["N", 0.1667, 0.8333, 0.4378], ["N", 0.0, 0.0, 0.4378], ["N", 0.1667, 0.3333, 0.4378], ["N", 0.3333, 0.6667, 0.4378], ["N", 0.3333, 0.1667, 0.4378], ["N", 0.5, 0.5, 0.4378], ["N", 0.6667, 0.8333, 0.4378], ["N", 0.5, 0.0, 0.4378], ["N", 0.6667, 0.3333, 0.4378], ["N", 0.8333, 0.6667, 0.4378], ["N", 0.8333, 0.1667, 0.4378], ["Ga", 0.0, 0.5, 0.3942], ["Ga", 0.1667, 0.8333, 0.3942], ["Ga", 0.0, 0.0, 0.3942], ["Ga", 0.1667, 0.3333, 0.3942], ["Ga", 0.3333, 0.6667, 0.3942], ["Ga", 0.3333, 0.1667, 0.3942], ["Ga", 0.5, 0.5, 0.3942], ["Ga", 0.6667, 0.8333, 0.3942], ["Ga", 0.5, 0.0, 0.3942], ["Ga", 0.6667, 0.3333, 0.3942], ["Ga", 0.8333, 0.6667, 0.3942], ["Ga", 0.8333, 0.1667, 0.3942], ["N", 0.1667, 0.6667, 0.3799], ["N", 0.3333, 1.0, 0.3799], ["N", 0.1667, 0.1667, 0.3799], ["N", 0.3333, 0.5, 0.3799], ["N", 0.5, 0.8333, 0.3799], ["N", 0.5, 0.3333, 0.3799], ["N", 0.6667, 0.6667, 0.3799], ["N", 0.8333, 1.0, 0.3799], ["N", 0.6667, 0.1667, 0.3799], ["N", 0.8333, 0.5, 0.3799], ["N", 0.0, 0.8333, 0.3799], ["N", 1.0, 0.3333, 0.3799], ["H", 0.3333, 1.0, 0.3571], ["H", 0.1667, 0.1667, 0.3571], ["H", 0.3333, 0.5, 0.3571], ["H", 0.5, 0.8333, 0.3571], ["H", 0.6667, 0.6667, 0.3571], ["H", 0.6667, 0.1667, 0.3571], ["H", 0.8333, 0.5, 0.3571], ["H", 0.0, 0.8333, 0.3571], ["H", 1.0, 0.3333, 0.3571], ["Ga", 0.9964, 0.4985, 0.0018], ["Ga", 0.169, 0.8424, 0.0029], ["Ga", 0.0021, 0.0028, 0.0003], ["Ga", 0.1676, 0.3363, 0.9992], ["Ga", 0.3361, 0.6685, 0.9993], ["Ga", 0.3358, 0.1737, 0.0005], ["Ga", 0.4992, 0.5013, 0.001], ["Ga", 0.6741, 0.8345, 0.0006], ["Ga", 0.5043, 0.0043, 0.9989], ["Ga", 0.6637, 0.3322, 0.0], ["Ga", 0.8344, 0.6667, 0.9996], ["Ga", 0.8323, 0.1661, 0.0011], ["N", 0.168, 0.6696, 0.0135], ["N", 0.3396, 0.0071, 0.0141], ["N", 0.1671, 0.1696, 0.0143], ["N", 0.3324, 0.5034, 0.0144], ["N", 0.5032, 0.8344, 0.0128], ["N", 0.5009, 0.3367, 0.0151], ["N", 0.6677, 0.6663, 0.0141], ["N", 0.8367, 0.0019, 0.0152], ["N", 0.6673, 0.1686, 0.015], ["N", 0.8306, 0.4997, 0.0141], ["N", 0.9986, 0.8342, 0.0151], ["N", 0.0003, 0.3338, 0.014], ["Ga", 0.1673, 0.6668, 0.0579], ["Ga", 0.3353, 0.0018, 0.058], ["Ga", 0.1667, 0.1671, 0.0578], ["Ga", 0.333, 0.5004, 0.0579], ["Ga", 0.5005, 0.8336, 0.0573], ["Ga", 0.5003, 0.3337, 0.0582], ["Ga", 0.6669, 0.6665, 0.0579], ["Ga", 0.8341, 0.0003, 0.0583], ["Ga", 0.6666, 0.1669, 0.0581], ["Ga", 0.8324, 0.4999, 0.0579], ["Ga", 0.9991, 0.8333, 0.0584], ["Ga", 0.0003, 0.333, 0.0579], ["N", 0.0, 0.5, 0.0722], ["N", 0.1667, 0.8333, 0.0722], ["N", 0.0, 0.0, 0.0722], ["N", 0.1667, 0.3333, 0.0722], ["N", 0.3333, 0.6667, 0.0722], ["N", 0.3333, 0.1667, 0.0722], ["N", 0.5, 0.5, 0.0722], ["N", 0.6667, 0.8333, 0.0722], ["N", 0.5, 0.0, 0.0722], ["N", 0.6667, 0.3333, 0.0722], ["N", 0.8333, 0.6667, 0.0722], ["N", 0.8333, 0.1667, 0.0722], ["Ga", 0.0, 0.5, 0.1159], ["Ga", 0.1667, 0.8333, 0.1159], ["Ga", 0.0, 0.0, 0.1159], ["Ga", 0.1667, 0.3333, 0.1159], ["Ga", 0.3333, 0.6667, 0.1159], ["Ga", 0.3333, 0.1667, 0.1159], ["Ga", 0.5, 0.5, 0.1159], ["Ga", 0.6667, 0.8333, 0.1159], ["Ga", 0.5, 0.0, 0.1159], ["Ga", 0.6667, 0.3333, 0.1159], ["Ga", 0.8333, 0.6667, 0.1159], ["Ga", 0.8333, 0.1667, 0.1159], ["N", 0.1667, 0.6667, 0.1302], ["N", 0.3333, 1.0, 0.1302], ["N", 0.1667, 0.1667, 0.1302], ["N", 0.3333, 0.5, 0.1302], ["N", 0.5, 0.8333, 0.1302], ["N", 0.5, 0.3333, 0.1302], ["N", 0.6667, 0.6667, 0.1302], ["N", 0.8333, 1.0, 0.1302], ["N", 0.6667, 0.1667, 0.1302], ["N", 0.8333, 0.5, 0.1302], ["N", 0.0, 0.8333, 0.1302], ["N", 1.0, 0.3333, 0.1302], ["Ga", 0.1667, 0.6667, 0.1738], ["Ga", 0.3333, 1.0, 0.1738], ["Ga", 0.1667, 0.1667, 0.1738], ["Ga", 0.3333, 0.5, 0.1738], ["Ga", 0.5, 0.8333, 0.1738], ["Ga", 0.5, 0.3333, 0.1738], ["Ga", 0.6667, 0.6667, 0.1738], ["Ga", 0.8333, 1.0, 0.1738], ["Ga", 0.6667, 0.1667, 0.1738], ["Ga", 0.8333, 0.5, 0.1738], ["Ga", 0.0, 0.8333, 0.1738], ["Ga", 1.0, 0.3333, 0.1738], ["N", 0.0, 0.5, 0.1881], ["N", 0.1667, 0.8333, 0.1881], ["N", 0.0, 0.0, 0.1881], ["N", 0.1667, 0.3333, 0.1881], ["N", 0.3333, 0.6667, 0.1881], ["N", 0.3333, 0.1667, 0.1881], ["N", 0.5, 0.5, 0.1881], ["N", 0.6667, 0.8333, 0.1881], ["N", 0.5, 0.0, 0.1881], ["N", 0.6667, 0.3333, 0.1881], ["N", 0.8333, 0.6667, 0.1881], ["N", 0.8333, 0.1667, 0.1881], ["Ga", 0.0, 0.5, 0.2318], ["Ga", 0.1667, 0.8333, 0.2318], ["Ga", 0.0, 0.0, 0.2318], ["Ga", 0.1667, 0.3333, 0.2318], ["Ga", 0.3333, 0.6667, 0.2318], ["Ga", 0.3333, 0.1667, 0.2318], ["Ga", 0.5, 0.5, 0.2318], ["Ga", 0.6667, 0.8333, 0.2318], ["Ga", 0.5, 0.0, 0.2318], ["Ga", 0.6667, 0.3333, 0.2318], ["Ga", 0.8333, 0.6667, 0.2318], ["Ga", 0.8333, 0.1667, 0.2318], ["N", 0.1667, 0.6667, 0.246], ["N", 0.3333, 1.0, 0.246], ["N", 0.1667, 0.1667, 0.246], ["N", 0.3333, 0.5, 0.246], ["N", 0.5, 0.8333, 0.246], ["N", 0.5, 0.3333, 0.246], ["N", 0.6667, 0.6667, 0.246], ["N", 0.8333, 1.0, 0.246], ["N", 0.6667, 0.1667, 0.246], ["N", 0.8333, 0.5, 0.246], ["N", 0.0, 0.8333, 0.246], ["N", 1.0, 0.3333, 0.246], ["H", 0.3333, 1.0, 0.2688], ["H", 0.1667, 0.1667, 0.2688], ["H", 0.3333, 0.5, 0.2688], ["H", 0.5, 0.8333, 0.2688], ["H", 0.6667, 0.6667, 0.2688], ["H", 0.6667, 0.1667, 0.2688], ["H", 0.8333, 0.5, 0.2688], ["H", 0.0, 0.8333, 0.2688], ["H", 1.0, 0.3333, 0.2688], ["O", 0.8182, 0.1481, 0.9604], ["O", 0.989, 0.1322, 0.7118], ["O", 0.3108, 0.6742, 0.9564], ["O", 0.1684, 0.6642, 0.9098], ["O", 0.1699, 0.3508, 0.7741], ["O", 0.7069, 0.4824, 0.7796], ["O", 0.9995, 0.513, 0.96], ["Ti", 0.7731, 0.1943, 0.8131], ["La", 0.1424, 0.8088, 0.8672], ["O", 0.9991, 0.5244, 0.6704], ["Ti", 0.0372, 0.9433, 0.8099], ["Ti", 0.3282, 0.4886, 0.6864], ["Ti", 0.2835, 0.3092, 0.7953], ["O", 0.715, 0.8555, 0.9592], ["O", 0.75, 0.1102, 0.7759], ["O", 0.0068, 0.2957, 0.8844], ["O", 0.5625, 0.6952, 0.8404], ["O", 0.8162, 0.8265, 0.7099], ["O", 0.2953, 0.1357, 0.6682], ["O", 0.9332, 0.3523, 0.8055], ["O", 0.8296, 0.3577, 0.7139], ["La", 0.3699, 0.0219, 0.8], ["O", 0.2986, 0.2885, 0.7172], ["Ti", 0.6517, 0.6634, 0.6913], ["O", 0.6394, 0.2299, 0.9027], ["O", 0.1754, 0.1018, 0.7924], ["O", 0.1982, 0.3192, 0.6658], ["Ti", 0.1486, 0.68, 0.9487], ["Ti", 0.1711, 0.1614, 0.6933], ["O", 0.2339, 0.3183, 0.8329], ["La", 0.3328, 0.599, 0.7578], ["O", 0.5021, 0.3835, 0.8472], ["O", 0.4455, 0.961, 0.755], ["O", 0.9757, 0.668, 0.7125], ["O", 0.3674, 0.5227, 0.9059], ["O", 0.9802, 0.9882, 0.6662], ["O", 0.6417, 0.2422, 0.8231], ["Ti", 0.6676, 0.9786, 0.9415], ["Ti", 0.6143, 0.3936, 0.8156], ["La", 0.9724, 0.2884, 0.7465], ["La", 0.6157, 0.578, 0.8768], ["O", 0.1314, 0.8331, 0.6669], ["O", 0.6994, 0.0333, 0.7163], ["O", 0.4425, 0.4869, 0.7807], ["O", 0.1777, 0.1676, 0.9116], ["O", 0.3421, 0.7285, 0.8683], ["O", 0.0284, 0.5943, 0.8451], ["O", 0.0133, 0.9888, 0.959], ["Ti", 0.6731, 0.1798, 0.6909], ["O", 0.4702, 0.4877, 0.9605], ["O", 0.4886, 0.5964, 0.7156], ["La", 0.3119, 0.1967, 0.868], ["O", 0.7842, 0.7994, 0.9009], ["O", 0.271, 0.7443, 0.7161], ["O", 0.4441, 0.2631, 0.7917], ["Ti", 0.3335, 0.372, 0.937], ["O", 0.1836, 0.4675, 0.7134], ["La", 0.9132, 0.0316, 0.8719], ["Ti", 0.8263, 0.494, 0.6905], ["O", 0.526, 0.0419, 0.667], ["O", 0.0685, 0.5445, 0.7515], ["O", 0.4717, 0.3453, 0.9105], ["O", 0.5335, 0.0115, 0.9579], ["Ti", 0.8352, 0.9978, 0.6907], ["O", 0.5099, 0.9237, 0.8218], ["O", 0.7782, 0.1111, 0.8463], ["Ti", 0.6097, 0.9683, 0.7532], ["O", 0.5066, 0.5202, 0.6651], ["O", 0.8697, 0.9308, 0.8219], ["O", 0.93, 0.7931, 0.7834], ["O", 0.1439, 0.8431, 0.8136], ["O", 0.5176, 0.8361, 0.9132], ["Ti", 0.8763, 0.8273, 0.9365], ["O", 0.1253, 0.9797, 0.7127], ["O", 0.8346, 0.6776, 0.958], ["O", 0.5767, 0.8007, 0.7652], ["La", 0.9696, 0.6096, 0.7945], ["O", 0.743, 0.5735, 0.8332], ["Ti", 0.9897, 0.8244, 0.6922], ["La", 0.8802, 0.3092, 0.9218], ["O", 0.702, 0.3385, 0.6653], ["O", 0.3349, 0.1896, 0.9589], ["La", 0.1115, 0.4439, 0.8455], ["O", 0.5498, 0.1842, 0.7162], ["La", 0.5558, 0.0274, 0.8737], ["Ti", 0.4314, 0.7437, 0.832], ["O", 0.6421, 0.3142, 0.9594], ["O", 0.0444, 0.871, 0.9134], ["La", 0.705, 0.7205, 0.795], ["O", 0.6749, 0.8233, 0.6672], ["O", 0.7556, 0.0612, 0.907], ["O", 0.3172, 0.6174, 0.6652], ["O", 0.812, 0.1332, 0.6668], ["La", 0.5253, 0.3779, 0.7418], ["Ti", 0.3565, 0.6799, 0.9102], ["Ti", 0.1098, 0.5964, 0.7108], ["O", 0.694, 0.5294, 0.7099], ["La", 0.3362, 0.9742, 0.7014], ["O", 0.1821, 0.3447, 0.9581], ["Ti", 0.1849, 0.0322, 0.9329], ["Ti", 0.5134, 0.223, 0.9302], ["O", 0.3462, 0.0519, 0.9131], ["O", 0.3639, 0.0259, 0.8524], ["O", 0.826, 0.6661, 0.6659], ["O", 0.0896, 0.99, 0.8527], ["O", 0.176, 0.8486, 0.9614], ["O", 0.288, 0.6331, 0.8083]]}, "structure_after_r2scan": {"lattice_angstrom": [[9.567, 5.524, 0.0], [-9.567, 5.524, 0.0], [0.0, 0.0, 44.827]], "sites_fractional": [["Ga", 0.0017, 0.5033, 0.6287], ["Ga", 0.1617, 0.8321, 0.6264], ["Ga", 0.9965, 0.9973, 0.6247], ["Ga", 0.1679, 0.3303, 0.625], ["Ga", 0.3319, 0.662, 0.6254], ["Ga", 0.328, 0.1621, 0.6275], ["Ga", 0.5004, 0.5, 0.6244], ["Ga", 0.6655, 0.8312, 0.6261], ["Ga", 0.503, 0.0035, 0.6261], ["Ga", 0.6687, 0.3333, 0.6243], ["Ga", 0.8321, 0.6671, 0.6245], ["Ga", 0.8319, 0.1637, 0.6259], ["N", 0.1666, 0.667, 0.6125], ["N", 0.3325, 0.9978, 0.6125], ["N", 0.1642, 0.1629, 0.611], ["N", 0.3326, 0.4969, 0.6102], ["N", 0.4986, 0.8331, 0.6128], ["N", 0.4977, 0.3293, 0.6126], ["N", 0.6659, 0.6665, 0.6105], ["N", 0.8307, 0.9979, 0.6109], ["N", 0.6683, 0.167, 0.6107], ["N", 0.8361, 0.5013, 0.6115], ["N", 0.9983, 0.8328, 0.6106], ["N", 0.0003, 0.3347, 0.6135], ["Ga", 0.1662, 0.6666, 0.5687], ["Ga", 0.3331, 0.9997, 0.5687], ["Ga", 0.1666, 0.1661, 0.5679], ["Ga", 0.3332, 0.4996, 0.5675], ["Ga", 0.5, 0.8335, 0.5686], ["Ga", 0.4991, 0.3323, 0.5684], ["Ga", 0.6669, 0.6671, 0.5676], ["Ga", 0.8329, 0.9996, 0.5679], ["Ga", 0.6669, 0.1664, 0.5677], ["Ga", 0.8345, 0.5006, 0.5681], ["Ga", 1.0, 0.8334, 0.5677], ["Ga", 1.0, 0.3341, 0.5689], ["N", 0.0, 0.5, 0.5537], ["N", 0.1667, 0.8333, 0.5537], ["N", 0.0, 0.0, 0.5537], ["N", 0.1667, 0.3333, 0.5537], ["N", 0.3333, 0.6667, 0.5537], ["N", 0.3333, 0.1667, 0.5537], ["N", 0.5, 0.5, 0.5537], ["N", 0.6667, 0.8333, 0.5537], ["N", 0.5, 0.0, 0.5537], ["N", 0.6667, 0.3333, 0.5537], ["N", 0.8333, 0.6667, 0.5537], ["N", 0.8333, 0.1667, 0.5537], ["Ga", 0.0, 0.5, 0.51], ["Ga", 0.1667, 0.8333, 0.51], ["Ga", 0.0, 0.0, 0.51], ["Ga", 0.1667, 0.3333, 0.51], ["Ga", 0.3333, 0.6667, 0.51], ["Ga", 0.3333, 0.1667, 0.51], ["Ga", 0.5, 0.5, 0.51], ["Ga", 0.6667, 0.8333, 0.51], ["Ga", 0.5, 0.0, 0.51], ["Ga", 0.6667, 0.3333, 0.51], ["Ga", 0.8333, 0.6667, 0.51], ["Ga", 0.8333, 0.1667, 0.51], ["N", 0.1667, 0.6667, 0.4958], ["N", 0.3333, 1.0, 0.4958], ["N", 0.1667, 0.1667, 0.4958], ["N", 0.3333, 0.5, 0.4958], ["N", 0.5, 0.8333, 0.4958], ["N", 0.5, 0.3333, 0.4958], ["N", 0.6667, 0.6667, 0.4958], ["N", 0.8333, 1.0, 0.4958], ["N", 0.6667, 0.1667, 0.4958], ["N", 0.8333, 0.5, 0.4958], ["N", 0.0, 0.8333, 0.4958], ["N", 1.0, 0.3333, 0.4958], ["Ga", 0.1667, 0.6667, 0.4521], ["Ga", 0.3333, 1.0, 0.4521], ["Ga", 0.1667, 0.1667, 0.4521], ["Ga", 0.3333, 0.5, 0.4521], ["Ga", 0.5, 0.8333, 0.4521], ["Ga", 0.5, 0.3333, 0.4521], ["Ga", 0.6667, 0.6667, 0.4521], ["Ga", 0.8333, 1.0, 0.4521], ["Ga", 0.6667, 0.1667, 0.4521], ["Ga", 0.8333, 0.5, 0.4521], ["Ga", 0.0, 0.8333, 0.4521], ["Ga", 1.0, 0.3333, 0.4521], ["N", 0.0, 0.5, 0.4378], ["N", 0.1667, 0.8333, 0.4378], ["N", 0.0, 0.0, 0.4378], ["N", 0.1667, 0.3333, 0.4378], ["N", 0.3333, 0.6667, 0.4378], ["N", 0.3333, 0.1667, 0.4378], ["N", 0.5, 0.5, 0.4378], ["N", 0.6667, 0.8333, 0.4378], ["N", 0.5, 0.0, 0.4378], ["N", 0.6667, 0.3333, 0.4378], ["N", 0.8333, 0.6667, 0.4378], ["N", 0.8333, 0.1667, 0.4378], ["Ga", 0.0, 0.5, 0.3942], ["Ga", 0.1667, 0.8333, 0.3942], ["Ga", 0.0, 0.0, 0.3942], ["Ga", 0.1667, 0.3333, 0.3942], ["Ga", 0.3333, 0.6667, 0.3942], ["Ga", 0.3333, 0.1667, 0.3942], ["Ga", 0.5, 0.5, 0.3942], ["Ga", 0.6667, 0.8333, 0.3942], ["Ga", 0.5, 0.0, 0.3942], ["Ga", 0.6667, 0.3333, 0.3942], ["Ga", 0.8333, 0.6667, 0.3942], ["Ga", 0.8333, 0.1667, 0.3942], ["N", 0.1667, 0.6667, 0.3799], ["N", 0.3333, 1.0, 0.3799], ["N", 0.1667, 0.1667, 0.3799], ["N", 0.3333, 0.5, 0.3799], ["N", 0.5, 0.8333, 0.3799], ["N", 0.5, 0.3333, 0.3799], ["N", 0.6667, 0.6667, 0.3799], ["N", 0.8333, 1.0, 0.3799], ["N", 0.6667, 0.1667, 0.3799], ["N", 0.8333, 0.5, 0.3799], ["N", 0.0, 0.8333, 0.3799], ["N", 1.0, 0.3333, 0.3799], ["H", 0.3333, 1.0, 0.3571], ["H", 0.1667, 0.1667, 0.3571], ["H", 0.3333, 0.5, 0.3571], ["H", 0.5, 0.8333, 0.3571], ["H", 0.6667, 0.6667, 0.3571], ["H", 0.6667, 0.1667, 0.3571], ["H", 0.8333, 0.5, 0.3571], ["H", 0.0, 0.8333, 0.3571], ["H", 1.0, 0.3333, 0.3571], ["Ga", 0.9955, 0.4969, 0.0016], ["Ga", 0.1689, 0.8418, 0.0028], ["Ga", 0.0018, 0.002, 0.0001], ["Ga", 0.1672, 0.3353, 0.9991], ["Ga", 0.3353, 0.6677, 0.999], ["Ga", 0.336, 0.1726, 0.0005], ["Ga", 0.4981, 0.5, 0.0003], ["Ga", 0.6737, 0.8333, 0.0004], ["Ga", 0.5044, 0.0031, 0.9991], ["Ga", 0.6634, 0.3315, 0.9995], ["Ga", 0.8344, 0.6661, 0.9992], ["Ga", 0.8317, 0.1646, 0.0009], ["N", 0.1674, 0.6686, 0.0136], ["N", 0.3395, 0.0061, 0.0143], ["N", 0.1673, 0.1689, 0.0143], ["N", 0.3321, 0.5029, 0.0144], ["N", 0.503, 0.833, 0.013], ["N", 0.501, 0.3363, 0.0149], ["N", 0.6674, 0.665, 0.0139], ["N", 0.8363, 0.0007, 0.0152], ["N", 0.6673, 0.1682, 0.015], ["N", 0.8303, 0.4991, 0.0141], ["N", 0.9984, 0.8336, 0.0151], ["N", 0.9999, 0.3327, 0.0141], ["Ga", 0.1672, 0.6668, 0.0578], ["Ga", 0.3353, 0.0018, 0.0579], ["Ga", 0.1666, 0.167, 0.0577], ["Ga", 0.333, 0.5004, 0.0577], ["Ga", 0.5004, 0.8333, 0.0572], ["Ga", 0.5004, 0.3338, 0.058], ["Ga", 0.6668, 0.6663, 0.0576], ["Ga", 0.834, 0.0002, 0.0582], ["Ga", 0.6666, 0.1671, 0.0579], ["Ga", 0.8321, 0.4998, 0.0577], ["Ga", 0.9989, 0.8333, 0.0582], ["Ga", 0.0002, 0.3328, 0.0578], ["N", 0.0, 0.5, 0.0722], ["N", 0.1667, 0.8333, 0.0722], ["N", 0.0, 0.0, 0.0722], ["N", 0.1667, 0.3333, 0.0722], ["N", 0.3333, 0.6667, 0.0722], ["N", 0.3333, 0.1667, 0.0722], ["N", 0.5, 0.5, 0.0722], ["N", 0.6667, 0.8333, 0.0722], ["N", 0.5, 0.0, 0.0722], ["N", 0.6667, 0.3333, 0.0722], ["N", 0.8333, 0.6667, 0.0722], ["N", 0.8333, 0.1667, 0.0722], ["Ga", 0.0, 0.5, 0.1159], ["Ga", 0.1667, 0.8333, 0.1159], ["Ga", 0.0, 0.0, 0.1159], ["Ga", 0.1667, 0.3333, 0.1159], ["Ga", 0.3333, 0.6667, 0.1159], ["Ga", 0.3333, 0.1667, 0.1159], ["Ga", 0.5, 0.5, 0.1159], ["Ga", 0.6667, 0.8333, 0.1159], ["Ga", 0.5, 0.0, 0.1159], ["Ga", 0.6667, 0.3333, 0.1159], ["Ga", 0.8333, 0.6667, 0.1159], ["Ga", 0.8333, 0.1667, 0.1159], ["N", 0.1667, 0.6667, 0.1302], ["N", 0.3333, 1.0, 0.1302], ["N", 0.1667, 0.1667, 0.1302], ["N", 0.3333, 0.5, 0.1302], ["N", 0.5, 0.8333, 0.1302], ["N", 0.5, 0.3333, 0.1302], ["N", 0.6667, 0.6667, 0.1302], ["N", 0.8333, 1.0, 0.1302], ["N", 0.6667, 0.1667, 0.1302], ["N", 0.8333, 0.5, 0.1302], ["N", 0.0, 0.8333, 0.1302], ["N", 1.0, 0.3333, 0.1302], ["Ga", 0.1667, 0.6667, 0.1738], ["Ga", 0.3333, 1.0, 0.1738], ["Ga", 0.1667, 0.1667, 0.1738], ["Ga", 0.3333, 0.5, 0.1738], ["Ga", 0.5, 0.8333, 0.1738], ["Ga", 0.5, 0.3333, 0.1738], ["Ga", 0.6667, 0.6667, 0.1738], ["Ga", 0.8333, 1.0, 0.1738], ["Ga", 0.6667, 0.1667, 0.1738], ["Ga", 0.8333, 0.5, 0.1738], ["Ga", 0.0, 0.8333, 0.1738], ["Ga", 1.0, 0.3333, 0.1738], ["N", 0.0, 0.5, 0.1881], ["N", 0.1667, 0.8333, 0.1881], ["N", 0.0, 0.0, 0.1881], ["N", 0.1667, 0.3333, 0.1881], ["N", 0.3333, 0.6667, 0.1881], ["N", 0.3333, 0.1667, 0.1881], ["N", 0.5, 0.5, 0.1881], ["N", 0.6667, 0.8333, 0.1881], ["N", 0.5, 0.0, 0.1881], ["N", 0.6667, 0.3333, 0.1881], ["N", 0.8333, 0.6667, 0.1881], ["N", 0.8333, 0.1667, 0.1881], ["Ga", 0.0, 0.5, 0.2318], ["Ga", 0.1667, 0.8333, 0.2318], ["Ga", 0.0, 0.0, 0.2318], ["Ga", 0.1667, 0.3333, 0.2318], ["Ga", 0.3333, 0.6667, 0.2318], ["Ga", 0.3333, 0.1667, 0.2318], ["Ga", 0.5, 0.5, 0.2318], ["Ga", 0.6667, 0.8333, 0.2318], ["Ga", 0.5, 0.0, 0.2318], ["Ga", 0.6667, 0.3333, 0.2318], ["Ga", 0.8333, 0.6667, 0.2318], ["Ga", 0.8333, 0.1667, 0.2318], ["N", 0.1667, 0.6667, 0.246], ["N", 0.3333, 1.0, 0.246], ["N", 0.1667, 0.1667, 0.246], ["N", 0.3333, 0.5, 0.246], ["N", 0.5, 0.8333, 0.246], ["N", 0.5, 0.3333, 0.246], ["N", 0.6667, 0.6667, 0.246], ["N", 0.8333, 1.0, 0.246], ["N", 0.6667, 0.1667, 0.246], ["N", 0.8333, 0.5, 0.246], ["N", 0.0, 0.8333, 0.246], ["N", 1.0, 0.3333, 0.246], ["H", 0.3333, 1.0, 0.2688], ["H", 0.1667, 0.1667, 0.2688], ["H", 0.3333, 0.5, 0.2688], ["H", 0.5, 0.8333, 0.2688], ["H", 0.6667, 0.6667, 0.2688], ["H", 0.6667, 0.1667, 0.2688], ["H", 0.8333, 0.5, 0.2688], ["H", 0.0, 0.8333, 0.2688], ["H", 1.0, 0.3333, 0.2688], ["O", 0.8165, 0.1434, 0.9604], ["O", 0.9891, 0.1351, 0.7115], ["O", 0.3074, 0.6718, 0.9563], ["O", 0.164, 0.6636, 0.9098], ["O", 0.1694, 0.3499, 0.7729], ["O", 0.7038, 0.4859, 0.7795], ["O", 0.9981, 0.5095, 0.96], ["Ti", 0.7667, 0.1973, 0.8131], ["La", 0.1412, 0.8107, 0.8668], ["O", 0.9996, 0.5266, 0.67], ["Ti", 0.0329, 0.9444, 0.8101], ["Ti", 0.3274, 0.488, 0.6868], ["Ti", 0.2813, 0.3115, 0.7954], ["O", 0.7136, 0.8518, 0.9592], ["O", 0.7439, 0.1142, 0.7758], ["O", 0.001, 0.2936, 0.8846], ["O", 0.5589, 0.7003, 0.8407], ["O", 0.8179, 0.8285, 0.7095], ["O", 0.2933, 0.1352, 0.6678], ["O", 0.9294, 0.3528, 0.8055], ["O", 0.828, 0.3568, 0.7134], ["La", 0.3647, 0.0235, 0.7997], ["O", 0.3005, 0.2936, 0.7161], ["Ti", 0.6503, 0.6638, 0.6913], ["O", 0.6383, 0.2345, 0.9023], ["O", 0.1737, 0.1025, 0.793], ["O", 0.1967, 0.3198, 0.6656], ["Ti", 0.1459, 0.6783, 0.9488], ["Ti", 0.1705, 0.1632, 0.693], ["O", 0.2251, 0.3185, 0.8327], ["La", 0.3296, 0.6009, 0.7579], ["O", 0.4923, 0.3854, 0.846], ["O", 0.4411, 0.963, 0.7546], ["O", 0.9736, 0.6678, 0.7123], ["O", 0.3577, 0.5194, 0.9058], ["O", 0.9807, 0.9903, 0.6662], ["O", 0.6357, 0.2454, 0.8231], ["Ti", 0.6651, 0.9741, 0.9415], ["Ti", 0.6077, 0.3957, 0.8151], ["La", 0.9684, 0.2901, 0.7469], ["La", 0.6134, 0.5792, 0.8764], ["O", 0.1318, 0.8342, 0.6669], ["O", 0.6997, 0.0354, 0.7163], ["O", 0.4413, 0.4903, 0.7817], ["O", 0.1821, 0.1735, 0.9128], ["O", 0.3384, 0.7326, 0.8684], ["O", 0.023, 0.5954, 0.8453], ["O", 0.0133, 0.9887, 0.9591], ["Ti", 0.6722, 0.1821, 0.6907], ["O", 0.4667, 0.4859, 0.9602], ["O", 0.4879, 0.5964, 0.7156], ["La", 0.3042, 0.1972, 0.8676], ["O", 0.785, 0.7994, 0.9009], ["O", 0.2704, 0.7456, 0.7161], ["O", 0.4407, 0.2639, 0.7903], ["Ti", 0.3284, 0.3742, 0.9361], ["O", 0.1823, 0.4684, 0.7133], ["La", 0.9063, 0.0327, 0.8712], ["Ti", 0.8269, 0.4962, 0.6907], ["O", 0.5233, 0.0427, 0.6669], ["O", 0.0655, 0.5444, 0.7512], ["O", 0.4706, 0.3499, 0.9101], ["O", 0.5321, 0.0052, 0.9585], ["Ti", 0.8343, 0.0, 0.691], ["O", 0.5022, 0.9244, 0.8216], ["O", 0.7696, 0.1112, 0.8461], ["Ti", 0.6062, 0.9715, 0.7529], ["O", 0.5066, 0.5213, 0.6651], ["O", 0.8664, 0.9361, 0.8215], ["O", 0.9246, 0.7943, 0.7837], ["O", 0.1402, 0.8441, 0.8132], ["O", 0.5142, 0.8345, 0.9133], ["Ti", 0.879, 0.8271, 0.9363], ["O", 0.1258, 0.9816, 0.7127], ["O", 0.8394, 0.677, 0.9578], ["O", 0.5741, 0.8043, 0.7649], ["La", 0.965, 0.6102, 0.7946], ["O", 0.737, 0.5738, 0.8334], ["Ti", 0.9892, 0.8263, 0.6923], ["La", 0.8748, 0.3062, 0.9221], ["O", 0.7023, 0.34, 0.6651], ["O", 0.3357, 0.1859, 0.9593], ["La", 0.1055, 0.4437, 0.8458], ["O", 0.5485, 0.1867, 0.7158], ["La", 0.5501, 0.0293, 0.8739], ["Ti", 0.4253, 0.7453, 0.832], ["O", 0.644, 0.3148, 0.959], ["O", 0.0473, 0.8737, 0.9135], ["La", 0.6995, 0.7224, 0.7955], ["O", 0.675, 0.8246, 0.6672], ["O", 0.7505, 0.0598, 0.9068], ["O", 0.3173, 0.6172, 0.6653], ["O", 0.8099, 0.1327, 0.6666], ["La", 0.524, 0.3805, 0.7417], ["Ti", 0.3519, 0.68, 0.9099], ["Ti", 0.11, 0.5973, 0.7104], ["O", 0.6938, 0.5312, 0.7096], ["La", 0.336, 0.9759, 0.7017], ["O", 0.1789, 0.3441, 0.9583], ["Ti", 0.188, 0.0344, 0.933], ["Ti", 0.5122, 0.2285, 0.9296], ["O", 0.3485, 0.0554, 0.9127], ["O", 0.3591, 0.0295, 0.8521], ["O", 0.826, 0.6678, 0.6657], ["O", 0.0833, 0.9898, 0.8527], ["O", 0.1762, 0.8482, 0.9615], ["O", 0.2816, 0.6313, 0.8085]]}, "definitions": "The barrier for holes is the channel's valence edge less the insulator's, and that for electrons is the insulator's conduction edge less the channel's. By our own rule, the glass's valence edge passes over one filled level for every 20 anions, which in oxides usually puts it 0.2 to 0.7 eV under the highest, and with nitrogen can put it further. Its conduction edge passes over up to as many empty levels that are spread over fewer than ten atoms.", "run_times": ["r²SCAN and HSE06 on the channel's crystal (4 atoms): 11 s on 16 vCPUs (Intel Xeon).", "melt, quench and vibrations of the glass with PET-MAD, 6 runs (98 atoms): 758 to 932 s each on 4 vCPUs (Intel Xeon).", "r²SCAN relaxation of the glass in the DFT code, 6 runs (98 atoms): 260 to 879 s each on 16 vCPUs (AMD EPYC, Intel Xeon).", "levels of the glass in the DFT code, once with HSE06 and twice with dielectric-dependent PBE0, 6 runs (98 atoms): 252 to 942 s each on 16 vCPUs (AMD EPYC, Intel Xeon).", "melt and quench of the insulator on the channel with PET-MAD, 10 runs (275 atoms): 605 to 1,850 s each on 16 vCPUs (AMD EPYC, Intel Xeon).", "r²SCAN relaxation of the stack in the DFT code, 10 runs (365 atoms): 373 to 986 s each on 16 vCPUs (AMD EPYC, Intel Xeon)."]}